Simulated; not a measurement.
{"formula": "RbAuO2", "space_group": "Cmcm", "property": "Seebeck coefficient against doping and temperature", "of": {"carriers": "holes"}, "method": {"name": "Boltzmann equation at a constant relaxation time, on r²SCAN's bands with spin–orbit coupling", "program": "The DFT code and BoltzTraP2 26.3.1", "known_error": "In our only tests with gaps over 1 eV in r²SCAN, on three oxides and TiCoSb, whose gaps reach 2.2 eV, it fell short of all 14 measured coefficients, typically by a third."}, "notes": ["BoltzTraP2 interpolated the bands from 387 k-points that symmetry leaves distinct, and misses further points near the edges by about 1 meV.", "Each mass is that of one parabolic band with as many holes and the same conductivity or Seebeck coefficient.", "While one sign of carrier conducts, the coefficient depends on how the relaxation time changes with energy, and not on its length. The second set of values has scattering in proportion to the density of states, which in doped crystals missed measurements by more, nearly always falling short, and sometimes had the wrong sign.", "Doping only moves the Fermi level in the static crystal's bands, which is crude at 10²¹ per cm³. Phonon drag and polarons are left out, and whether the crystal can be so doped or so heated isn't calculated.", "The remaining notes are on the crystal's structure and ground state.", "In our tests on compounds of Rh, Ir, Pd, Pt or Au with oxygen or a halogen, the gap in r²SCAN was typically 30 to 50% narrower than HSE06's, which may itself be too wide."], "caution": "Some of these results are doubtful; see the notes after them.", "values": {"net_doping_per_cm3": [1e+18, 1e+19, 1e+20, 1e+21], "seebeck_coefficient_microvolt_per_K": {"300 K": [729, 531, 333, 143], "600 K": [802, 603, 405, 211], "900 K": [839, 641, 442, 245]}, "seebeck_coefficient_with_scattering_by_density_of_states_microvolt_per_K": {"300 K": [703, 505, 308, 119], "600 K": [780, 582, 384, 193], "900 K": [833, 634, 436, 244]}, "seebeck_coefficient_by_axis_microvolt_per_K": {"a": {"300 K": [696, 498, 300, 110], "600 K": [759, 561, 363, 167], "900 K": [787, 589, 390, 190]}, "b": {"300 K": [711, 512, 313, 106], "600 K": [742, 543, 344, 138], "900 K": [760, 562, 362, 158]}, "c": {"300 K": [732, 534, 336, 147], "600 K": [806, 607, 409, 215], "900 K": [843, 644, 446, 249]}}, "conductivity_over_relaxation_time_1e18_per_ohm_m_s": {"300 K": [0.011, 0.11, 1.1, 10], "600 K": [0.0097, 0.097, 0.97, 9.4], "900 K": [0.0089, 0.089, 0.89, 8.7]}, "conductivity_over_relaxation_time_by_axis_1e18_per_ohm_m_s": {"a": {"300 K": [0.0014, 0.014, 0.14, 1.1], "600 K": [0.00092, 0.0092, 0.091, 0.79], "900 K": [0.00068, 0.0068, 0.067, 0.61]}, "b": {"300 K": [0.0018, 0.018, 0.18, 1.6], "600 K": [0.0012, 0.012, 0.12, 1.0], "900 K": [0.00079, 0.0079, 0.078, 0.67]}, "c": {"300 K": [0.029, 0.29, 2.9, 28], "600 K": [0.027, 0.27, 2.7, 26], "900 K": [0.025, 0.25, 2.5, 25]}}, "fermi_level_below_the_valence_band_top_eV": {"300 K": [-0.16, -0.1, -0.04, 0.04], "600 K": [-0.37, -0.25, -0.13, 0.0], "900 K": [-0.6, -0.42, -0.24, -0.05]}, "conductivity_mass_in_electron_masses": {"300 K": [2.6, 2.6, 2.6, 2.7], "600 K": [2.9, 2.9, 2.9, 3.0], "900 K": [3.1, 3.1, 3.2, 3.2]}, "seebeck_mass_in_electron_masses": {"300 K": [6.2, 6.2, 6.1, 5.7], "600 K": [5.4, 5.4, 5.4, 5.3], "900 K": [4.8, 4.8, 4.8, 4.7]}, "highest_power_factor_over_relaxation_time_1e10_W_per_m_K2_s": {"300 K": 21, "600 K": 42, "900 K": 52}, "doping_at_that_power_factor_per_cm3": {"300 K": 8e+20, "600 K": 1e+21, "900 K": 1e+21}, "seebeck_coefficient_at_that_power_factor_microvolt_per_K": {"300 K": 164, "600 K": 211, "900 K": 245}, "gap_of_these_bands_eV": 1.97}, "structure": {"cell": {"a": 4.674, "b": 12.279, "c": 6.034}, "sites": [["Rb", "4c", 0, 0.2, 0.25], ["Au", "4c", 0, 0.4975, 0.25], ["O", "8f", 0, 0.3921, -0.0048]], "relaxed_in": "r²SCAN", "starting_structure": "a measured one from the Crystallography Open Database"}, "ground_state": {"method": "r²SCAN", "program": "dft", "energy_above_hull_meV_per_atom": 0, "magnetic_order": "none"}, "notes_on_the_results": {"notes": ["The bands have a gap of 1.97 eV, against a gap of 1.95 eV without spin–orbit coupling.", "Within 0.3 eV of their top, the valence bands have maxima at the zone-boundary point k = (0.5, 0.5, 0) (one valley) and at Γ (one valley, 0.08 eV lower). Here k is in the reciprocal axes of the conventional cell. Valleys with a barrier of under 15 meV between them count as one.", "The values without an axis are for grains of all orientations side by side. It can conduct under 5% as well along a and along b as it does at best, so the coefficient there is of little use.", "The highest power factor is sought among the dopings of 10¹⁷ to 10²¹ per cm³ that give the coefficient the carriers' own sign, and leave the Fermi level within 0.5 eV of the gap. At 600 and 900 K it is still rising at one of those limits."]}, "run_times": {"this_property": ["r²SCAN+SOC single point with band energies, 3 runs (8 atoms, 48 k-points): from 12 s (bands at 50 k-points) to 27 s (bands at 243 k-points) on 16 vCPUs (AMD EPYC), summing to 55 s.", "BoltzTraP2, band interpolation and Boltzmann transport (8 atoms, 6 bands, 387 irreducible k-points): 5 s on 4 vCPUs (AMD EPYC).", "BoltzTraP2, band interpolation and search for valleys (8 atoms, 6 bands, 387 irreducible k-points): 3 s on 4 vCPUs (AMD EPYC).", "Together these used 15 vCPU-minutes."]}}